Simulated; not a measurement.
{"material": "amorphous Bi₄₀Ta₁₂Te₄₈ oxide", "nominal_atomic_percent": {"Bi": 13.99, "O": 65.03, "Ta": 4.2, "Te": 16.78}, "how_its_cells_were_made": "The learned potential PET-MAD-S 1.6 cooled 6 melts of about 99 atoms (starting temperature 3500 to 4400 K) at 76 to 98 K/ps, with its pressure corrected to DFT's, to 45% of their starting temperature, and then to 300 K in a few ps. VASP, in r²SCAN+rVV10 without spin, then relaxed each glass's atoms and volume at 0 K. Springs kept the hot anions from pairing. So fast a quench leaves more disorder than a real glass has, and the composition may really crystallise or unmix.", "cells": 6, "density": {"method": "The volume that VASP's r²SCAN+rVV10 gave after the learned potential's quench.", "known_error": "It was 4% from the measured density (root mean square) in 45 oxide glasses and dense films.", "g_per_cm3": 7.1}, "thermal_conductivity": {"method": "Calculated by the harmonic theory of Allen and Feldman, in r²SCAN+rVV10 without spin, by our plane-wave PAW DFT code. That relaxed each cell's atoms again at its volume, to 0.003 eV/Å, and found its force constants by perturbation theory, at 500 eV and Γ. They were interpolated to 4×4×4 wavevectors, with the long-ranged forces of the Born charges. A mode's diffusivity sums its couplings to the others by the heat flux, and we gave that sum's delta function a Gaussian's standard deviation of 0.83 to 0.87 meV, which is four spacings of the lower half of the modes. The modes have Bose–Einstein statistics, and the structure is frozen at every temperature. Anharmonicity, the long free paths of sound waves, any electrons' heat and a film's interfaces are left out.", "known_error": "It usually reads low, and it failed its check on films. For about 55 bulk oxide glasses at room temperature, it gave a median 0.8 of the measured value, and 0.65 to 1.1 for eight in ten. About a quarter of those were measured as diffusivities, which we multiplied by our own heat capacities. For 19 oxide and nitride films the median was 0.8 too, but that range was 0.5 to 1.6, and it predicted the changes between one laboratory's films no better than assuming none. In–Zn and In–Ga–Zn oxides read 0.45 to 0.75, and no oxide of Hf or Zr could be checked. Other temperatures are nearly unchecked, and the cold values can be much lower still, as Si₃N₄'s was at 100 K.", "numerical_tests": "In tests on three to fourteen oxide cells each, other k-points, a higher cutoff or HSE06 moved the value at 300 K by under 2%. Twice the atoms moved Al₂O₃'s by 2%, and SiO₂'s by −1 ± 8%. VASP's force constants, with our own sum, agreed within 3% in two cells.", "at_300_k_w_per_m_k": 0.503, "its_standard_error_over_the_cells": 0.02, "by_cell_at_300_k_w_per_m_k": {"1": 0.505, "2": 0.438, "3": 0.525, "4": 0.537, "5": 0.475, "6": 0.537}, "thermal_diffusivity_at_300_k_mm2_per_s": 0.243, "by_temperature_w_per_m_k": {"100 K": 0.287, "150 K": 0.37, "200 K": 0.43, "250 K": 0.472, "300 K": 0.503, "400 K": 0.541, "500 K": 0.563, "600 K": 0.576}}, "minimum_thermal_conductivity": {"method": "Cahill and Pohl's formula, for comparison, with the speeds of sound from Voigt's averages of VASP's r²SCAN+rVV10 elastic constants. For those a learned potential proposed how the ions follow a strain.", "known_error": "For about 75 oxides and nitrides, the value at 300 K was a median 1.0 times the measured one, and 0.7 to 1.6 for eight in ten. Such cells' Young's moduli average about a fifth under the measured ones, so the speeds are probably a tenth low.", "longitudinal_and_transverse_speeds_km_per_s": [3.02, 1.66], "at_300_k_w_per_m_k": 0.54, "at_high_temperature_w_per_m_k": 0.56}, "thermodynamics": {"method": "Our harmonic sums over the same r²SCAN+rVV10 modes of our DFT code, at constant volume.", "known_error": "They weren't checked against measurements. They leave out anharmonicity, expansion, the glass transition and the configurational entropy.", "heat_capacity_j_per_g_k": {"100 K": 0.153, "150 K": 0.205, "200 K": 0.243, "250 K": 0.271, "300 K": 0.291, "400 K": 0.317, "500 K": 0.332, "600 K": 0.34}, "vibrational_entropy_at_300_k_j_per_k_and_mole_of_atoms": 26.0, "zero_point_energy_mev_per_atom": 57.9}, "vibrations": {"method": "Our sums over the same harmonic r²SCAN+rVV10 modes and Allen–Feldman diffusivities of our DFT code, with the cells pooled. A participation ratio is 1 where all atoms share a mode's energy equally.", "known_error": "They weren't checked against measurements. In four cells of various glasses, VASP's wavenumbers agreed within about 5 cm⁻¹ (root mean square). So small a cell describes the lowest band poorly, and overstates a localised mode's participation ratio.", "columns": ["per cent of the modes", "their mean diffusivity in mm²/s", "per cent of the conductivity at 300 K", "their mean participation ratio at Γ", "per cent of the infrared intensity at Γ, by the Born charges of every cell"], "by_wavenumber_per_cm": {"0 to 50": [6.4, 0.422, 13.8, 0.24, 0.6], "50 to 100": [13.1, 0.27, 18.0, 0.27, 2.9], "100 to 150": [11.5, 0.222, 12.7, 0.34, 4.5], "150 to 200": [9.9, 0.207, 10.0, 0.36, 4.8], "200 to 250": [8.1, 0.214, 8.1, 0.33, 6.7], "250 to 300": [7.4, 0.231, 7.6, 0.31, 10.6], "300 to 350": [6.7, 0.245, 6.9, 0.3, 10.0], "350 to 400": [6.5, 0.241, 6.2, 0.26, 7.4], "400 to 450": [5.0, 0.204, 3.8, 0.2, 5.8], "450 to 500": [3.5, 0.16, 1.9, 0.13, 4.8], "500 to 550": [2.7, 0.188, 1.6, 0.12, 6.9], "550 to 600": [3.3, 0.206, 1.9, 0.14, 8.9], "600 to 650": [4.2, 0.241, 2.6, 0.18, 10.7], "650 to 700": [4.0, 0.275, 2.5, 0.2, 8.2], "700 to 750": [3.4, 0.239, 1.7, 0.16, 4.1], "750 to 800": [2.7, 0.14, 0.7, 0.1, 2.2], "800 to 850": [1.0, 0.027, 0.0, 0.05, 0.7], "850 to 900": [0.5, 0.011, 0.0, 0.05, 0.2], "900 to 950": [0.1, 0.002, 0.0, 0.03, 0.0]}}, "dielectric_response": {"method": "Perturbation theory in r²SCAN+rVV10 by our DFT code, on a shifted 2×2×2 mesh, with the ions' part from the harmonic modes at Γ. One soft mode can dominate that part in a cell, so these are medians over every cell.", "known_error": "These weren't themselves checked against measurements. In 356 oxide cells both constants were a median 2% above those of a method in VASP, whose static constant erred by about 25% against measured oxides. That one was 1.6 to 1.8 times too high for five of nine films with much La or Zr, and only 0.4 to 0.6 of the four highest measured constants, those of Nb₂O₅, SrTa₂O₆, LaLuO₃ and a bismuth borate.", "electronic_dielectric_constant": 4.85, "static_dielectric_constant": 29.0, "mean_born_charges_e": {"Bi": 4.45, "O": -2.4, "Ta": 6.27, "Te": 4.07}}, "run_times": ["r²SCAN+rVV10 relaxation, perturbation theory with a field and Allen–Feldman sums in our DFT code, 6 runs (97 to 100 atoms): 767 to 924 s each on 16 vCPUs (AMD EPYC)."]}